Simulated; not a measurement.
{"material": "amorphous Ta₀.₇Si₀.₃O₂.₃₅ on InGaAs₂", "family": "amorphous insulators on silicon, germanium and other cubic channels", "design": {"channel": "InGaAs2", "host": "Ta", "guest": "Si", "share": 0.3, "nitrogen": 0}, "what": "one periodic stack of amorphous Ta₀.₇Si₀.₃O₂.₃₅ and InGaAs₂(001), with two interfaces", "formula": "Ga24In24Ta30As40O113Si13", "method": "A stack is periodic, with two abrupt interfaces on InGaAs₂(001), and has no native oxide, interlayer, hydrogen or fixed charge. Both of the channel's faces end in Ga and In. The insulator has just enough extra anions to take the electrons of the faces' cut bonds. The channel is an unstrained, ordered cell of eight atoms, and not a random alloy. The insulator was melted and quenched between the faces by the learned potential PET-MAD, with every mass set to 25 u, under restraints that keep the channel whole, its back bonds free of anions, the anions apart and the film unpolarised. Then r²SCAN relaxed it for up to about eight steps at one k-point, with the channel's inner planes held, and lined up the two sides by the potentials at their atoms. The insulator's edges are medians over 6 cells of the glass alone, which PET-MAD quenched and r²SCAN relaxed. They are from PBE0 with 1/ε∞ of exact exchange, in one snapshot of PET-MAD's zero-point and 300 K vibrations. The channel's edges are HSE06's at r²SCAN's lattice, with the valence edge raised as spin–orbit coupling raises r²SCAN's. The code is our DFT code, but for the channel's lattice and spin–orbit shift and the glass's ε∞, which are VASP's.", "check_against_measurements": {"summary": "This method failed its check, against internal photoemission from one group on 12 channels and photoemission from seven groups on silicon. Between channels, a change in the insulator's conduction edge over the channel's valence edge was 0.68 eV off (root mean square), where 0.5 was allowed and predicting no change gives 0.70. A change of insulator was 0.69 eV off for electrons, against 0.64, and 0.87 for holes, against 0.92. Without silica, both were about twice as far off as predicting no change. Against internal photoemission, the conduction edges of insulators other than silica lay 0.5 eV too low on silicon, on average, and 0.5 eV too high on germanium. Barriers for holes were 0.7 eV too high on average, and Al₂O₃'s and HfO₂'s on silicon 0.9 to 2.3 eV too high. Nine of the alloy channels weren't compared, SiGe among them. The channel's gap, which the barrier for electrons subtracts, is unchecked, as are the density, the permittivity and the bonds.", "properties": {}}, "caveats": ["The potential feels no long-range field, and it sets where the ions near the interface end up, and so the interface's dipole. Melting eight pairs again in r²SCAN moved their mean barriers by up to 0.7 eV, and the standard errors leave that out.", "A stack has a gap if r²SCAN gives it over 0.3 eV at its one k-point. The others are averaged in, and the mean is unsound if they are the majority.", "By our own rule, a cell is partly crystallised if its cations' strongest Bragg peak is over half a perfect crystal's. Glassy ones have 0.15 to 0.4 of it, and some lie between.", "The hybrid's gaps of these glasses can miss those of real films by about 2 eV either way. Silica's is 9.9 eV against a measured 8.9 (Afanas'ev and Stesmans, 2000)."], "this_stack": {"electron_barrier_ev": 1.619, "hole_barrier_ev": 4.043, "r2scan_gap_at_one_k_point_ev": 1.531}, "mean_of_all_stacks": {"electron_barrier_ev": 2.303, "hole_barrier_ev": 3.362, "percent_with_a_gap": 100.0}, "partly_crystallised": false, "strongest_bragg_peak_of_the_cations": 0.268, "mean_atom_of_the_channel_faces": {"bonds_to_insulator_anions": 2.312, "bonds_to_insulator_cations": 0.062, "bonds_along_the_face": 0.0, "share_with_under_four_bonds": 0.062}, "largest_force_left_ev_angstrom": 0.13, "quench_ps": 13.8, "structure_from_learned_potential": {"lattice_angstrom": [[11.782, 0.0, 0.0], [0.0, 11.782, 0.0], [0.0, 0.0, 35.213]], "sites_fractional": [["Ga", 0.0041, 0.995, 0.4196], ["In", 0.2214, 0.1963, 0.4243], ["Ga", 0.0114, 0.5015, 0.4138], ["In", 0.2904, 0.7883, 0.4083], ["Ga", 0.5107, 0.0139, 0.4187], ["In", 0.7805, 0.2783, 0.4234], ["Ga", 0.522, 0.5133, 0.4121], ["In", 0.7282, 0.7469, 0.424], ["As", 0.1242, 0.3604, 0.3791], ["As", 0.3886, 0.1336, 0.3786], ["As", 0.1158, 0.875, 0.3746], ["As", 0.4006, 0.6334, 0.371], ["As", 0.6237, 0.3678, 0.3759], ["As", 0.8897, 0.1301, 0.3787], ["As", 0.6252, 0.884, 0.3762], ["As", 0.8929, 0.6411, 0.3779], ["Ga", 0.0031, 0.2494, 0.3351], ["In", 0.2553, 0.0063, 0.3354], ["Ga", 0.0032, 0.7506, 0.3334], ["In", 0.2515, 0.499, 0.3362], ["Ga", 0.5018, 0.2529, 0.3346], ["In", 0.7586, 0.0089, 0.335], ["Ga", 0.511, 0.7604, 0.3321], ["In", 0.7576, 0.5069, 0.3368], ["As", 0.1151, 0.125, 0.2928], ["As", 0.385, 0.375, 0.2928], ["As", 0.1151, 0.625, 0.2928], ["As", 0.385, 0.875, 0.2928], ["As", 0.6151, 0.125, 0.2928], ["As", 0.885, 0.375, 0.2928], ["As", 0.6151, 0.625, 0.2928], ["As", 0.885, 0.875, 0.2928], ["Ga", 0.0, 0.0, 0.2509], ["In", 0.25, 0.25, 0.2509], ["Ga", 0.0, 0.5, 0.2509], ["In", 0.25, 0.75, 0.2509], ["Ga", 0.5, 0.0, 0.2509], ["In", 0.75, 0.25, 0.2509], ["Ga", 0.5, 0.5, 0.2509], ["In", 0.75, 0.75, 0.2509], ["As", 0.1151, 0.375, 0.2091], ["As", 0.385, 0.125, 0.2091], ["As", 0.1151, 0.875, 0.2091], ["As", 0.385, 0.625, 0.2091], ["As", 0.6151, 0.375, 0.2091], ["As", 0.885, 0.125, 0.2091], ["As", 0.6151, 0.875, 0.2091], ["As", 0.885, 0.625, 0.2091], ["Ga", 0.0, 0.25, 0.1673], ["In", 0.25, 0.0, 0.1673], ["Ga", 0.0, 0.75, 0.1673], ["In", 0.25, 0.5, 0.1673], ["Ga", 0.5, 0.25, 0.1673], ["In", 0.75, 0.0, 0.1673], ["Ga", 0.5, 0.75, 0.1673], ["In", 0.75, 0.5, 0.1673], ["As", 0.1151, 0.125, 0.1255], ["As", 0.385, 0.375, 0.1255], ["As", 0.1151, 0.625, 0.1255], ["As", 0.385, 0.875, 0.1255], ["As", 0.6151, 0.125, 0.1255], ["As", 0.885, 0.375, 0.1255], ["As", 0.6151, 0.625, 0.1255], ["As", 0.885, 0.875, 0.1255], ["Ga", 0.9978, 0.0051, 0.0841], ["In", 0.2543, 0.2439, 0.0855], ["Ga", 0.9924, 0.5081, 0.0861], ["In", 0.2438, 0.7599, 0.0802], ["Ga", 0.502, 0.0016, 0.0839], ["In", 0.7469, 0.2482, 0.0798], ["Ga", 0.502, 0.5001, 0.0835], ["In", 0.7536, 0.7459, 0.0827], ["As", 0.1171, 0.3799, 0.05], ["As", 0.3877, 0.1293, 0.0412], ["As", 0.0891, 0.8738, 0.0417], ["As", 0.3947, 0.6288, 0.0419], ["As", 0.6098, 0.3829, 0.0368], ["As", 0.886, 0.1198, 0.0372], ["As", 0.6195, 0.8788, 0.043], ["As", 0.8938, 0.6288, 0.0408], ["Ga", 0.9732, 0.2947, 0.0112], ["In", 0.242, 0.9961, 0.0096], ["Ga", 0.007, 0.7338, 0.9829], ["In", 0.2397, 0.5113, 0.0084], ["Ga", 0.4622, 0.2818, 0.9985], ["In", 0.768, 0.9602, 0.9938], ["Ga", 0.5253, 0.7436, 0.0012], ["In", 0.7572, 0.5095, 0.9973], ["O", 0.3296, 0.7158, 0.463], ["O", 0.0431, 0.3464, 0.7393], ["O", 0.2911, 0.5913, 0.8514], ["O", 0.6623, 0.1341, 0.9053], ["O", 0.1338, 0.6731, 0.5785], ["Si", 0.6924, 0.1064, 0.4855], ["O", 0.6653, 0.5745, 0.511], ["O", 0.3011, 0.8169, 0.9999], ["O", 0.657, 0.1109, 0.7662], ["O", 0.5056, 0.2997, 0.7647], ["O", 0.7985, 0.2117, 0.6273], ["O", 0.95, 0.8916, 0.4574], ["O", 0.8977, 0.8915, 0.5382], ["O", 0.4946, 0.7862, 0.6927], ["O", 0.3318, 0.3645, 0.9793], ["O", 0.5876, 0.094, 0.4559], ["Ta", 0.9827, 0.6364, 0.5877], ["O", 0.6674, 0.6847, 0.9825], ["O", 0.0704, 0.3075, 0.5092], ["O", 0.5907, 0.1555, 0.6089], ["O", 0.2609, 0.2023, 0.4807], ["O", 0.4875, 0.7116, 0.5242], ["O", 0.296, 0.2153, 0.7733], ["O", 0.3569, 0.9966, 0.7929], ["Ta", 0.3516, 0.8581, 0.6718], ["O", 0.9043, 0.4481, 0.9021], ["O", 0.73, 0.5451, 0.936], ["O", 0.919, 0.4013, 0.9782], ["O", 0.9628, 0.8024, 0.6079], ["Ta", 0.767, 0.7246, 0.9397], ["O", 0.307, 0.251, 0.9125], ["O", 0.8661, 0.8215, 0.9726], ["O", 0.6576, 0.5805, 0.4319], ["O", 0.8383, 0.69, 0.4714], ["O", 0.4285, 0.9491, 0.5107], ["Ta", 0.9571, 0.948, 0.5916], ["Si", 0.6053, 0.4773, 0.6044], ["O", 0.5634, 0.9714, 0.5642], ["O", 0.7156, 0.3008, 0.7207], ["O", 0.6972, 0.3488, 0.9041], ["O", 0.3397, 0.8049, 0.8271], ["O", 0.8443, 0.0282, 0.8185], ["Ta", 0.5928, 0.2065, 0.7292], ["Ta", 0.3974, 0.6567, 0.8174], ["Ta", 0.7526, 0.5059, 0.4716], ["O", 0.1004, 0.5812, 0.9795], ["O", 0.8232, 0.4787, 0.7454], ["Si", 0.5996, 0.1239, 0.9467], ["O", 0.5458, 0.9257, 0.8592], ["O", 0.6727, 0.5262, 0.642], ["O", 0.3686, 0.8864, 0.8974], ["O", 0.5089, 0.2651, 0.8729], ["O", 0.3268, 0.314, 0.8405], ["O", 0.6901, 0.1083, 0.9796], ["O", 0.2659, 0.4043, 0.6208], ["O", 0.0051, 0.4716, 0.5776], ["O", 0.8742, 0.2528, 0.5611], ["O", 0.7239, 0.5248, 0.8618], ["O", 0.4648, 0.7889, 0.9546], ["Ta", 0.3916, 0.3833, 0.6604], ["Ta", 0.383, 0.3614, 0.793], ["O", 0.1339, 0.3729, 0.945], ["O", 0.865, 0.4564, 0.512], ["Ta", 0.9379, 0.7908, 0.4974], ["O", 0.9629, 0.0438, 0.6339], ["O", 0.9059, 0.6026, 0.6351], ["O", 0.6731, 0.3733, 0.5829], ["O", 0.114, 0.9701, 0.5786], ["O", 0.4217, 0.5087, 0.691], ["Ta", 0.3143, 0.0652, 0.7475], ["Si", 0.769, 0.4627, 0.9014], ["O", 0.8018, 0.162, 0.4666], ["Ta", 0.7147, 0.2187, 0.5788], ["O", 0.405, 0.9042, 0.4354], ["O", 0.7902, 0.6925, 0.7089], ["O", 0.6811, 0.3733, 0.4668], ["O", 0.2235, 0.2561, 0.5556], ["O", 0.0863, 0.2329, 0.6287], ["O", 0.2646, 0.4204, 0.7636], ["O", 0.2628, 0.6153, 0.5226], ["O", 0.9188, 0.636, 0.9481], ["O", 0.5005, 0.2802, 0.6808], ["O", 0.0915, 0.7531, 0.5075], ["Ta", 0.7068, 0.925, 0.5502], ["Si", 0.6047, 0.6592, 0.54], ["Si", 0.248, 0.5814, 0.8955], ["O", 0.7974, 0.0158, 0.5838], ["O", 0.2533, 0.991, 0.9512], ["Si", 0.2703, 0.3606, 0.9369], ["O", 0.4505, 0.9762, 0.6515], ["O", 0.6836, 0.1661, 0.5293], ["O", 0.8767, 0.2441, 0.7751], ["Ta", 0.4528, 0.8165, 0.4827], ["O", 0.5881, 0.6006, 0.7361], ["O", 0.449, 0.4996, 0.8051], ["O", 0.8786, 0.4436, 0.437], ["O", 0.5205, 0.2331, 0.9543], ["O", 0.6277, 0.1078, 0.6855], ["Ta", 0.3948, 0.946, 0.8474], ["O", 0.7167, 0.9736, 0.5003], ["Ta", 0.5075, 0.1243, 0.6519], ["O", 0.3735, 0.6761, 0.7632], ["O", 0.2845, 0.6903, 0.9185], ["O", 0.1424, 0.5529, 0.4442], ["O", 0.5831, 0.5862, 0.5784], ["O", 0.9102, 0.6695, 0.5447], ["O", 0.1117, 0.8054, 0.9529], ["O", 0.2627, 0.8256, 0.5507], ["Ta", 0.7683, 0.6496, 0.6556], ["O", 0.4066, 0.4977, 0.4474], ["O", 0.2894, 0.9353, 0.7119], ["O", 0.7266, 0.7695, 0.631], ["Ta", 0.2766, 0.5491, 0.4724], ["Si", 0.2116, 0.2887, 0.51], ["O", 0.3594, 0.099, 0.8612], ["O", 0.7523, 0.6763, 0.7988], ["Ta", 0.777, 0.1484, 0.8014], ["Si", 0.4448, 0.0396, 0.5466], ["Ta", 0.4325, 0.6544, 0.7149], ["O", 0.3028, 0.7064, 0.6867], ["O", 0.4398, 0.1118, 0.7212], ["Ta", 0.6989, 0.677, 0.8532], ["O", 0.9209, 0.3559, 0.6737], ["O", 0.5184, 0.0133, 0.9398], ["Si", 0.6427, 0.2456, 0.8803], ["Si", 0.1897, 0.7166, 0.5385], ["O", 0.8162, 0.7321, 0.8842], ["O", 0.5947, 0.8018, 0.4638], ["O", 0.1768, 0.1334, 0.7253], ["O", 0.9059, 0.1663, 0.7035], ["Ta", 0.2288, 0.2595, 0.608], ["O", 0.4873, 0.4259, 0.6193], ["O", 0.4582, 0.1679, 0.5408], ["Ta", 0.9339, 0.201, 0.653], ["O", 0.5449, 0.692, 0.8306], ["O", 0.261, 0.8669, 0.6266], ["O", 0.2583, 0.4137, 0.5006], ["Ta", 0.5377, 0.8717, 0.9159], ["O", 0.3562, 0.203, 0.6349], ["Si", 0.2441, 0.9195, 0.5837], ["Ta", 0.0186, 0.4967, 0.9391], ["Ta", 0.1904, 0.2937, 0.7359], ["O", 0.1156, 0.0724, 0.4399], ["O", 0.6898, 0.7664, 0.5495], ["Ta", 0.9571, 0.3691, 0.54], ["Ta", 0.8819, 0.3227, 0.7258], ["Si", 0.3759, 0.23, 0.8735], ["O", 0.2589, 0.3361, 0.6909], ["O", 0.6912, 0.8768, 0.939], ["O", 0.6132, 0.7232, 0.8986], ["O", 0.339, 0.0144, 0.5771], ["O", 0.112, 0.556, 0.8992], ["O", 0.7072, 0.2359, 0.8401], ["Ta", 0.7383, 0.6089, 0.7506], ["O", 0.3125, 0.4717, 0.9139], ["Ta", 0.2672, 0.8316, 0.9485]]}, "structure_after_r2scan": {"lattice_angstrom": [[11.782, 0.0, 0.0], [0.0, 11.782, 0.0], [0.0, 0.0, 35.213]], "sites_fractional": [["Ga", 0.9929, 0.9954, 0.4199], ["In", 0.2063, 0.1955, 0.422], ["Ga", 0.9934, 0.5003, 0.4143], ["In", 0.2761, 0.7874, 0.4091], ["Ga", 0.4892, 0.0165, 0.4202], ["In", 0.7622, 0.2762, 0.4234], ["Ga", 0.5048, 0.5148, 0.4115], ["In", 0.7083, 0.7489, 0.4244], ["As", 0.1114, 0.3617, 0.3794], ["As", 0.3772, 0.1356, 0.3778], ["As", 0.1038, 0.8732, 0.3753], ["As", 0.3892, 0.6369, 0.3707], ["As", 0.6117, 0.3686, 0.3761], ["As", 0.8807, 0.1315, 0.3797], ["As", 0.6109, 0.8886, 0.3781], ["As", 0.8807, 0.6436, 0.3787], ["Ga", 0.9978, 0.247, 0.3348], ["In", 0.2494, 0.0008, 0.3354], ["Ga", 0.9973, 0.7457, 0.3332], ["In", 0.2453, 0.4946, 0.3364], ["Ga", 0.4978, 0.2494, 0.3339], ["In", 0.7537, 0.0051, 0.3357], ["Ga", 0.5072, 0.7587, 0.3322], ["In", 0.753, 0.5033, 0.337], ["As", 0.1151, 0.125, 0.2928], ["As", 0.385, 0.375, 0.2928], ["As", 0.1151, 0.625, 0.2928], ["As", 0.385, 0.875, 0.2928], ["As", 0.6151, 0.125, 0.2928], ["As", 0.885, 0.375, 0.2928], ["As", 0.6151, 0.625, 0.2928], ["As", 0.885, 0.875, 0.2928], ["Ga", 0.0, 0.0, 0.2509], ["In", 0.25, 0.25, 0.2509], ["Ga", 0.0, 0.5, 0.2509], ["In", 0.25, 0.75, 0.2509], ["Ga", 0.5, 0.0, 0.2509], ["In", 0.75, 0.25, 0.2509], ["Ga", 0.5, 0.5, 0.2509], ["In", 0.75, 0.75, 0.2509], ["As", 0.1151, 0.375, 0.2091], ["As", 0.385, 0.125, 0.2091], ["As", 0.1151, 0.875, 0.2091], ["As", 0.385, 0.625, 0.2091], ["As", 0.6151, 0.375, 0.2091], ["As", 0.885, 0.125, 0.2091], ["As", 0.6151, 0.875, 0.2091], ["As", 0.885, 0.625, 0.2091], ["Ga", 0.0, 0.25, 0.1673], ["In", 0.25, 0.0, 0.1673], ["Ga", 0.0, 0.75, 0.1673], ["In", 0.25, 0.5, 0.1673], ["Ga", 0.5, 0.25, 0.1673], ["In", 0.75, 0.0, 0.1673], ["Ga", 0.5, 0.75, 0.1673], ["In", 0.75, 0.5, 0.1673], ["As", 0.1151, 0.125, 0.1255], ["As", 0.385, 0.375, 0.1255], ["As", 0.1151, 0.625, 0.1255], ["As", 0.385, 0.875, 0.1255], ["As", 0.6151, 0.125, 0.1255], ["As", 0.885, 0.375, 0.1255], ["As", 0.6151, 0.625, 0.1255], ["As", 0.885, 0.875, 0.1255], ["Ga", 0.0006, 0.0017, 0.0842], ["In", 0.2581, 0.2395, 0.0857], ["Ga", 0.9967, 0.5036, 0.0857], ["In", 0.2464, 0.7569, 0.0804], ["Ga", 0.5048, 0.9982, 0.0832], ["In", 0.7489, 0.2454, 0.08], ["Ga", 0.5045, 0.4964, 0.0832], ["In", 0.7556, 0.7443, 0.0825], ["As", 0.1196, 0.3731, 0.0497], ["As", 0.3887, 0.1234, 0.0405], ["As", 0.0904, 0.8684, 0.0416], ["As", 0.3964, 0.6241, 0.0416], ["As", 0.6113, 0.3761, 0.0363], ["As", 0.8878, 0.115, 0.0372], ["As", 0.6225, 0.8753, 0.0414], ["As", 0.8961, 0.6235, 0.0405], ["Ga", 0.9757, 0.2871, 0.011], ["In", 0.2431, 0.99, 0.0083], ["Ga", 0.0083, 0.7224, 0.9836], ["In", 0.2443, 0.502, 0.0082], ["Ga", 0.4663, 0.272, 0.9979], ["In", 0.7761, 0.9531, 0.9928], ["Ga", 0.5293, 0.7345, 0.0006], ["In", 0.7617, 0.4991, 0.9975], ["O", 0.311, 0.7167, 0.4649], ["O", 0.0483, 0.3314, 0.7417], ["O", 0.2915, 0.5779, 0.85], ["O", 0.6479, 0.1178, 0.9014], ["O", 0.1033, 0.6705, 0.5798], ["Si", 0.6634, 0.1109, 0.4879], ["O", 0.6439, 0.5839, 0.5092], ["O", 0.3103, 0.8157, 0.9982], ["O", 0.6604, 0.0941, 0.7663], ["O", 0.5151, 0.2838, 0.7636], ["O", 0.8229, 0.2119, 0.6225], ["O", 0.9334, 0.8975, 0.4594], ["O", 0.8646, 0.8882, 0.5398], ["O", 0.4937, 0.7456, 0.6885], ["O", 0.3367, 0.3561, 0.9785], ["O", 0.5559, 0.0978, 0.4598], ["Ta", 0.953, 0.6219, 0.5867], ["O", 0.6714, 0.6746, 0.9813], ["O", 0.05, 0.3214, 0.4975], ["O", 0.5949, 0.1507, 0.6118], ["O", 0.2499, 0.207, 0.4781], ["O", 0.4615, 0.7151, 0.5267], ["O", 0.3045, 0.2, 0.7709], ["O", 0.3535, 0.9845, 0.7938], ["Ta", 0.3517, 0.8303, 0.6727], ["O", 0.9094, 0.4374, 0.9014], ["O", 0.7338, 0.5296, 0.9361], ["O", 0.9217, 0.393, 0.9778], ["O", 0.927, 0.7868, 0.61], ["Ta", 0.7719, 0.7108, 0.9389], ["O", 0.3121, 0.2432, 0.9115], ["O", 0.8696, 0.8115, 0.9711], ["O", 0.6405, 0.5827, 0.4309], ["O", 0.8171, 0.6967, 0.4714], ["O", 0.3933, 0.9606, 0.5142], ["Ta", 0.9263, 0.9309, 0.5937], ["Si", 0.5906, 0.4691, 0.604], ["O", 0.5277, 0.9778, 0.5679], ["O", 0.7258, 0.275, 0.7173], ["O", 0.7104, 0.3272, 0.9051], ["O", 0.352, 0.7905, 0.8257], ["O", 0.8426, 0.0113, 0.8191], ["Ta", 0.599, 0.1886, 0.7282], ["Ta", 0.4002, 0.6402, 0.8163], ["Ta", 0.7304, 0.5051, 0.471], ["O", 0.1043, 0.57, 0.9788], ["O", 0.8254, 0.4564, 0.7418], ["Si", 0.601, 0.1089, 0.9453], ["O", 0.5502, 0.9073, 0.8589], ["O", 0.6407, 0.5274, 0.6429], ["O", 0.3691, 0.8785, 0.897], ["O", 0.513, 0.2721, 0.8719], ["O", 0.3266, 0.2971, 0.8386], ["O", 0.7041, 0.0994, 0.974], ["O", 0.2723, 0.3468, 0.613], ["O", 0.9843, 0.4626, 0.5739], ["O", 0.8606, 0.2404, 0.5521], ["O", 0.7228, 0.5045, 0.8623], ["O", 0.4695, 0.7709, 0.9526], ["Ta", 0.384, 0.344, 0.6559], ["Ta", 0.3907, 0.3444, 0.792], ["O", 0.1382, 0.3617, 0.9443], ["O", 0.8409, 0.4539, 0.5118], ["Ta", 0.9152, 0.7947, 0.498], ["O", 0.9375, 0.0212, 0.6365], ["O", 0.8639, 0.5892, 0.6315], ["O", 0.6732, 0.3695, 0.5858], ["O", 0.0844, 0.9401, 0.5827], ["O", 0.4112, 0.4769, 0.6869], ["Ta", 0.3169, 0.0468, 0.7473], ["Si", 0.7736, 0.4467, 0.902], ["O", 0.7727, 0.1642, 0.4685], ["Ta", 0.7157, 0.2139, 0.5806], ["O", 0.382, 0.9092, 0.4379], ["O", 0.778, 0.6778, 0.7088], ["O", 0.6547, 0.376, 0.4672], ["O", 0.1734, 0.2462, 0.5497], ["O", 0.1065, 0.1786, 0.6239], ["O", 0.2763, 0.4044, 0.7607], ["O", 0.2353, 0.6113, 0.5233], ["O", 0.922, 0.6246, 0.9481], ["O", 0.5037, 0.257, 0.6808], ["O", 0.0686, 0.7571, 0.5096], ["Ta", 0.6742, 0.9288, 0.5522], ["Si", 0.5803, 0.6592, 0.5403], ["Si", 0.25, 0.5718, 0.8945], ["O", 0.7693, 0.0164, 0.5848], ["O", 0.2482, 0.9824, 0.9494], ["Si", 0.2748, 0.352, 0.9364], ["O", 0.4519, 0.9485, 0.6513], ["O", 0.6502, 0.1652, 0.5325], ["O", 0.8803, 0.2219, 0.7729], ["Ta", 0.4262, 0.8218, 0.4851], ["O", 0.5855, 0.5678, 0.7346], ["O", 0.4543, 0.4803, 0.8062], ["O", 0.8574, 0.4437, 0.4372], ["O", 0.5227, 0.2177, 0.9541], ["O", 0.6319, 0.0819, 0.6864], ["Ta", 0.3999, 0.9335, 0.8481], ["O", 0.6848, 0.9757, 0.5026], ["Ta", 0.5106, 0.0981, 0.6532], ["O", 0.3763, 0.6482, 0.762], ["O", 0.2851, 0.6836, 0.9162], ["O", 0.1254, 0.5477, 0.4458], ["O", 0.5644, 0.5749, 0.5765], ["O", 0.8853, 0.6648, 0.5441], ["O", 0.1151, 0.7924, 0.9538], ["O", 0.2445, 0.814, 0.554], ["Ta", 0.7371, 0.6508, 0.6557], ["O", 0.3894, 0.5002, 0.4472], ["O", 0.2982, 0.9107, 0.7132], ["O", 0.6978, 0.774, 0.6321], ["Ta", 0.2596, 0.5463, 0.4733], ["Si", 0.187, 0.2907, 0.5055], ["O", 0.3821, 0.0908, 0.8617], ["O", 0.7525, 0.6494, 0.7975], ["Ta", 0.7792, 0.1327, 0.8014], ["Si", 0.4045, 0.0324, 0.5531], ["Ta", 0.4277, 0.6166, 0.7127], ["O", 0.2963, 0.6826, 0.6885], ["O", 0.4461, 0.0884, 0.7217], ["Ta", 0.7031, 0.6567, 0.8522], ["O", 0.9421, 0.3368, 0.6725], ["O", 0.5232, 0.9942, 0.9422], ["Si", 0.6439, 0.236, 0.8793], ["Si", 0.1634, 0.7112, 0.5401], ["O", 0.8205, 0.7123, 0.8826], ["O", 0.5662, 0.8043, 0.4661], ["O", 0.1804, 0.1167, 0.7251], ["O", 0.9246, 0.1492, 0.7012], ["Ta", 0.2486, 0.2027, 0.595], ["O", 0.4785, 0.4028, 0.6167], ["O", 0.385, 0.1666, 0.5596], ["Ta", 0.957, 0.1846, 0.65], ["O", 0.5479, 0.6716, 0.8308], ["O", 0.2465, 0.8441, 0.6305], ["O", 0.2483, 0.4123, 0.5026], ["Ta", 0.5453, 0.8559, 0.9156], ["O", 0.3625, 0.1725, 0.6386], ["Si", 0.2136, 0.8956, 0.5893], ["Ta", 0.0234, 0.4855, 0.9386], ["Ta", 0.1947, 0.2782, 0.735], ["O", 0.1038, 0.0723, 0.4409], ["O", 0.6587, 0.7707, 0.5523], ["Ta", 0.942, 0.3631, 0.5342], ["Ta", 0.8925, 0.3008, 0.724], ["Si", 0.3833, 0.2234, 0.8729], ["O", 0.2491, 0.3197, 0.6881], ["O", 0.6976, 0.8641, 0.9368], ["O", 0.6199, 0.7071, 0.8982], ["O", 0.2949, 0.0058, 0.5831], ["O", 0.1148, 0.5443, 0.8982], ["O", 0.7082, 0.2238, 0.8389], ["Ta", 0.7359, 0.5834, 0.7491], ["O", 0.316, 0.4642, 0.9136], ["Ta", 0.2686, 0.8238, 0.9475]]}, "definitions": "The barrier for holes is the channel's valence edge less the insulator's, and that for electrons is the insulator's conduction edge less the channel's. By our own rule, the glass's valence edge passes over one filled level for every 20 anions, which in oxides usually puts it 0.2 to 0.7 eV under the highest, and with nitrogen can put it further. Its conduction edge passes over up to as many empty levels that are spread over fewer than ten atoms.", "run_times": ["r²SCAN and HSE06 on the channel's crystal in our DFT code (8 atoms): 279 s on 16 vCPUs (AMD EPYC).", "melt, quench and vibrations of the glass with PET-MAD, 6 runs (104 atoms): 1,249 to 1,874 s each on 4 vCPUs (AMD EPYC, Intel Xeon).", "r²SCAN relaxation of the glass in our DFT code, 6 runs (104 atoms): 142 to 403 s each on 16 vCPUs (AMD EPYC, Intel Xeon).", "levels of the glass in our DFT code, once with HSE06 and twice with dielectric-dependent PBE0, 6 runs (104 atoms): 232 to 567 s each on 16 vCPUs (AMD EPYC, Intel Xeon).", "melt and quench of the insulator on the channel with PET-MAD, 10 runs (244 atoms): 853 to 1,326 s each on 16 vCPUs (AMD EPYC, Intel Xeon).", "r²SCAN relaxation of the stack in our DFT code, 10 runs (244 atoms): 240 to 508 s each on 16 vCPUs (AMD EPYC, Intel Xeon)."]}